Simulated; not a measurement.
{"formula": "Sr2TbPaP4", "space_group": "P2/m", "property": "relaxed structure and formation energy", "method": {"name": "r²SCAN+rVV10", "program": "Our DFT code, and our DFT code for spin–orbit coupling", "known_error": "On compounds of Pa to Cm in our tests, with or without rVV10, it missed over 50 measured formation enthalpies by 0.07 to 0.08 eV per atom and 147 volumes by 2.2% on average. Its competing phases and elements may have used any of our builds. Put on one zero, their energies agreed within 0.13 meV per atom in nine of ten, but about one magnetic run in fifty ended in another state."}, "notes": ["A learned potential took the relaxation's first steps, and DFT finished it. No distortion of lower symmetry was looked for, except any that an order of spins or orbitals brings, so the crystal may be unstable against one.", "The values with spin–orbit coupling rest on a further run, with no atom moved. All the others leave it out. With Pa to Cm we haven't tested the coupling's effect on the formation energy against measurement, and it can differ much between functionals and between programs.", "The hull is built from a list of measured and predicted phases of these elements, in the same method. Most of those were relaxed by a learned potential and then loosely by DFT, which in a few left the potential's cell as it was.", "A label such as Sr1 counts that element's sites, in the structure's order.", "Our list of phases has no other structure of this formula, so none was compared.", "Few compounds of Pa have been made, so a missing competing phase is likelier than usual.", "Tb is calculated as trivalent, with its 4f electrons held in the core, so their moment and levels are left out. Its PAW file is pslibrary's, regenerated with an added f projector that was set by agreement with VASP.", "Protactinium has no stable isotope, so this crystal is radioactive."], "caution": "Some of these results are doubtful; see the notes after them.", "values": {"formation_energy_eV_per_atom": -1.543, "energy_above_hull_meV_per_atom": 10, "band_gap_eV": 0.49, "gap_is_direct": false, "least_direct_gap_eV": 0.57, "density_g_per_cm3": 5.57, "volume_Å3_per_atom": 25.68, "magnetic_order_without_4f_moments": "none", "formation_energy_with_spin_orbit_eV_per_atom": -1.552, "band_gap_with_spin_orbit_eV": 0.46, "least_direct_gap_with_spin_orbit_eV": 0.5, "dimensions_of_bonding": 3, "is_polar": false, "nearest_neighbours_Å": {"Pa–P": 2.75, "Tb–P": 2.85, "Sr–P": 3.04}, "neighbours": {"Sr1": "6 P (4 at 3.12 and 2 at 3.14 Å) [SrP₆ octahedron, angles 84 to 96°]", "Sr2": "6 P (2 at 3.04 and 4 at 3.06 Å) [SrP₆ octahedron, angles 82 to 98°]", "Tb": "6 P (2 at 2.85 and 4 at 2.87 Å) [TbP₆ octahedron, angles 84 to 96°]", "Pa": "6 P (2 at 2.75 and 4 at 2.80 Å) [PaP₆ octahedron, angles 84 to 96°]", "P1": "1 Pa at 2.75 Å, 2 Tb at 2.87 Å and 3 Sr (2 at 3.06 and 1 at 3.14 Å)", "P2": "2 Pa at 2.80 Å, 1 Tb at 2.85 Å and 3 Sr (1 at 3.04 and 2 at 3.12 Å)"}, "lowest_mixture_of_other_formulas": [{"formula": "Sr2PaP3", "space_group": "C2/m", "share_of_atoms": 0.75, "formation_energy_eV_per_atom": -1.445, "structure_is_from": "Alexandria"}, {"formula": "TbP", "space_group": "Fm-3m", "share_of_atoms": 0.25, "formation_energy_eV_per_atom": -1.88, "structure_is_from": "the Materials Project"}], "energy_above_that_mixture_meV_per_atom": 10}, "structure": {"cell": {"a": 7.126, "b": 4.158, "c": 7.327, "beta": 108.9}, "sites": [["Sr", "1a", 0, 0, 0], ["Sr", "1e", 0.5, 0.5, 0], ["Tb", "1f", 0, 0.5, 0.5], ["Pa", "1g", 0.5, 0, 0.5], ["P", "2m", 0.2506, 0, 0.7184], ["P", "2n", 0.269, 0.5, 0.2838]], "relaxed_in": "r²SCAN+rVV10", "before_relaxation": {"source": "a calculated one from the Alexandria database", "space_group": "P2/m", "cell": {"a": 7.158, "b": 4.179, "c": 7.351, "beta": 108.94}, "sites": [["Sr", "1a", 0, 0, 0], ["Sr", "1e", 0.5, 0.5, 0], ["Tb", "1f", 0, 0.5, 0.5], ["Pa", "1g", 0.5, 0, 0.5], ["P", "2m", 0.2506, 0, 0.7176], ["P", "2n", 0.27, 0.5, 0.2853]]}}, "notes_on_the_results": {"notes": ["With a gap as narrow as this crystal's, r²SCAN+rVV10 can put the wrong valley lowest, as it does in Ge.", "Through its 6 P, Sr1 shares edges with 6 Sr, 4 Tb and 2 Pa, and corners with 6 Pa. Through its 6 P, Sr2 shares edges with 6 Sr, 2 Tb and 4 Pa, and corners with 6 Tb. Through its 6 P, Tb shares edges with 6 Sr, 2 Tb and 4 Pa, and corners with 6 Sr. Through its 6 P, Pa shares edges with 6 Sr, 4 Tb and 2 Pa, and corners with 6 Sr.", "The formation energy is relative to fcc Sr (ferromagnetic in r²SCAN+rVV10, unlike the real metal; the moments lower that metal by about 8 meV per Sr atom), hcp Tb (with weak ferromagnetic 5d moments in r²SCAN+rVV10; another order or stacking of that metal may lie slightly lower), tetragonal Pa and black P (measured enthalpies usually start from red P or else from white P, which lies higher).", "Formation energies here have false steps from one lanthanide to the next. The energy above the hull mostly cancels these steps. These calculations overstate the lanthanides' contraction. In our r²SCAN tests against measured cells, insulators' volumes were typically 2% too large with Pr or Nd and 1 to 2% too small with Dy to Tm, against 0.5% too large with Y, La or Lu.", "No moments survive from a start with parallel spins.", "The band gap is indirect, from the zone-boundary point k = (0.5, 0, −0.5) to Γ. The least direct gap lies at Γ. Here k is in the reciprocal axes of the conventional cell.", "Spin–orbit coupling changes the gap by at most a third, and on average narrows the direct gaps by under a third of the least one, so the bands are taken not to be inverted by it.", "The earlier builds can't add it with PAW files that hold 4f electrons in the core. The two runs' gaps are 0.46 eV with the coupling and 0.48 eV without it. The gap with the coupling is given as it stands, so its difference from the ground state's own gap includes the change of PAW data.", "In r²SCAN+rVV10, a gap as narrow as this crystal's is often half the real one, or less."]}, "run_times": {"relaxation_and_ground_state": ["The learned potential PET-OMat, first guess at the structure, which DFT may not use (8 atoms): 9 s on 4 vCPUs (AMD EPYC).", "Our DFT code, r²SCAN+rVV10 single point, 2 runs (8 atoms): 9 s (48 k-points, spin-polarised) and 21 s (200 k-points) on 4 vCPUs (Intel Xeon).", "Our DFT code, r²SCAN+rVV10 single point (8 atoms, 256 k-points): 8 s on 16 vCPUs (Intel Xeon).", "Our DFT code, r²SCAN+rVV10 relaxation (8 atoms, 96 k-points, 4 steps): 9 s on 16 vCPUs (Intel Xeon).", "Our DFT code, r²SCAN+rVV10 single point with band energies (8 atoms, 120 k-points, bands at 193 k-points): 9 s on 16 vCPUs (Intel Xeon).", "Our DFT code, r²SCAN+rVV10 single point with band energies (8 atoms, 120 k-points, bands at 21 k-points): 16 s on 4 vCPUs (Intel Xeon).", "Our DFT code, r²SCAN+rVV10 single point with band energies (8 atoms, 54 k-points, bands at 12 k-points): 13 s on 4 vCPUs (Intel Xeon).", "Our DFT code, r²SCAN+rVV10+SOC single point with band energies (8 atoms, 54 k-points, bands at 12 k-points, with a search for the band edges over many further k-points): 88 s on 4 vCPUs (Intel Xeon).", "Together these used 17 vCPU-minutes."]}}